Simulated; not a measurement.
{"material": "amorphous Hf₇₀Al₂₂Zr₈ oxide", "nominal_atomic_percent": {"Al": 7.61, "Hf": 24.22, "O": 65.4, "Zr": 2.77}, "how_its_cells_were_made": "The learned potential PET-MAD-S 1.6 cooled 6 melts of about 100 atoms (starting temperature 4000 to 4500 K) at 88 to 270 K/ps, with its pressure corrected to DFT's, to 45% of their starting temperature, and then to 300 K in a few ps. VASP, in r²SCAN+rVV10 without spin, then relaxed each glass's atoms and volume at 0 K. Springs kept the hot anions from pairing. So fast a quench leaves more disorder than a real glass has, and the composition may really crystallise or unmix.", "cell": "Number 3 of 6. One cell's values scatter about the glass's.", "atoms_in_the_cell": {"Al": 8, "Hf": 24, "O": 66, "Zr": 3}, "structure": {"method": "A learned potential's quench, last relaxed in r²SCAN+rVV10 by our DFT code.", "cubic_cell_side_angstrom": 10.686, "positions_angstrom": {"Al": [[9.83, 0.13, 2.5], [3.92, 9.1, 0.12], [8.2, 4.71, 3.18], [5.39, 3.21, 3.2], [2.94, 6.17, 6.59], [5.06, 7.69, 4.48], [6.6, 8.03, 10.33], [4.53, 3.61, 5.99]], "Hf": [[4.49, 1.33, 0.48], [9.45, 8.8, 7.94], [6.11, 3.33, 9.24], [0.41, 5.09, 0.91], [8.86, 7.88, 2.23], [2.78, 10.08, 2.9], [10.26, 5.69, 8.37], [0.65, 0.52, 5.08], [8.95, 2.95, 0.43], [6.46, 10.55, 8.77], [9.36, 1.78, 7.83], [7.65, 10.47, 5.12], [0.84, 8.24, 0.31], [1.98, 9.39, 8.09], [4.59, 0.23, 5.29], [1.84, 2.63, 2.8], [1.23, 3.53, 6.51], [3.08, 5.71, 2.83], [3.6, 1.43, 8.09], [3.07, 6.07, 10.1], [7.53, 3.65, 6.22], [8.3, 7.15, 5.29], [6.08, 5.57, 1.02], [6.85, 0.22, 1.75]], "O": [[10.0, 7.07, 6.64], [0.93, 6.45, 9.74], [3.29, 1.07, 3.78], [0.39, 9.59, 6.68], [8.99, 7.18, 8.95], [1.52, 9.48, 4.36], [4.11, 9.21, 4.25], [8.67, 1.28, 1.69], [8.48, 9.0, 6.19], [2.11, 6.68, 1.27], [2.24, 6.64, 4.47], [2.09, 0.57, 9.21], [10.23, 6.9, 1.21], [6.53, 4.42, 2.66], [0.36, 1.5, 6.83], [8.07, 9.71, 2.82], [6.7, 8.26, 4.76], [3.69, 3.71, 3.17], [3.08, 4.51, 5.86], [5.89, 3.27, 4.91], [4.71, 10.19, 1.5], [3.29, 10.42, 6.92], [4.16, 2.71, 9.75], [0.36, 2.83, 1.16], [1.33, 4.59, 2.7], [8.1, 1.65, 6.12], [1.15, 2.54, 4.7], [0.87, 0.7, 2.85], [7.43, 5.83, 6.61], [6.38, 8.29, 8.57], [5.61, 4.16, 7.3], [2.38, 9.34, 1.11], [3.86, 2.01, 6.16], [5.61, 1.97, 2.0], [8.64, 4.21, 4.74], [6.55, 1.37, 10.39], [2.74, 8.25, 9.65], [5.66, 1.59, 8.06], [7.11, 3.85, 0.27], [8.01, 6.43, 3.38], [6.02, 5.51, 9.55], [2.15, 2.9, 8.14], [4.16, 5.14, 0.92], [9.9, 7.84, 4.06], [10.12, 1.86, 9.69], [9.88, 4.47, 10.0], [1.98, 4.31, 10.44], [4.65, 6.81, 6.0], [6.17, 0.44, 3.93], [7.42, 7.11, 0.9], [0.27, 9.16, 9.27], [4.83, 6.66, 3.08], [9.56, 0.3, 4.33], [9.24, 4.37, 1.86], [9.97, 3.83, 7.22], [6.11, 10.38, 6.52], [2.65, 1.67, 1.1], [7.04, 9.66, 0.07], [4.49, 10.45, 9.64], [8.48, 10.63, 8.35], [3.76, 5.98, 8.23], [4.92, 7.61, 0.15], [2.25, 7.81, 6.88], [1.24, 5.47, 7.13], [7.87, 3.13, 8.32], [10.25, 9.39, 1.5]], "Zr": [[0.85, 7.81, 5.33], [1.43, 2.34, 10.13], [5.77, 6.42, 7.72]]}}, "density": {"method": "The volume that VASP's r²SCAN+rVV10 gave after the learned potential's quench.", "known_error": "It was 4% from the measured density (root mean square) in 45 oxide glasses and dense films.", "g_per_cm3": 7.93}, "thermal_conductivity": {"method": "Calculated by the harmonic theory of Allen and Feldman, in r²SCAN+rVV10 without spin, by our plane-wave PAW DFT code. That relaxed the cell's atoms again at its volume, to 0.003 eV/Å, and found its force constants by perturbation theory, at 500 eV and Γ. They were interpolated to 4×4×4 wavevectors, with the long-ranged forces of the Born charges. A mode's diffusivity sums its couplings to the others by the heat flux, and we gave that sum's delta function a Gaussian's standard deviation of 1.2 meV, which is four spacings of the lower half of the modes. The modes have Bose–Einstein statistics, and the structure is frozen at every temperature. Anharmonicity, the long free paths of sound waves, any electrons' heat and a film's interfaces are left out.", "known_error": "It usually reads low, and it failed its check on films. For about 55 bulk oxide glasses at room temperature, it gave a median 0.8 of the measured value, and 0.65 to 1.1 for eight in ten. About a quarter of those were measured as diffusivities, which we multiplied by our own heat capacities. For 19 oxide and nitride films the median was 0.8 too, but that range was 0.5 to 1.6, and it predicted the changes between one laboratory's films no better than assuming none. In–Zn and In–Ga–Zn oxides read 0.45 to 0.75, and no oxide of Hf or Zr could be checked. Other temperatures are nearly unchecked, and the cold values can be much lower still, as Si₃N₄'s was at 100 K.", "at_300_k_w_per_m_k": 0.812, "along_x_y_and_z_at_300_k_w_per_m_k": [0.799, 0.812, 0.825], "by_temperature_w_per_m_k": {"100 K": 0.367, "150 K": 0.524, "200 K": 0.65, "250 K": 0.743, "300 K": 0.812, "400 K": 0.9, "500 K": 0.949, "600 K": 0.979}}, "dielectric_response": {"method": "Perturbation theory in r²SCAN+rVV10 by our DFT code, on a shifted 2×2×2 mesh, with the ions' part from the harmonic modes at Γ. One soft mode can dominate that part in a cell.", "known_error": "These weren't themselves checked against measurements. In 356 oxide cells both constants were a median 2% above those of a method in VASP, whose static constant erred by about 25% against measured oxides. That one was 1.6 to 1.8 times too high for five of nine films with much La or Zr, and only 0.4 to 0.6 of the four highest measured constants, those of Nb₂O₅, SrTa₂O₆, LaLuO₃ and a bismuth borate.", "electronic_dielectric_constant": 4.06, "static_dielectric_constant": 17.0, "mean_born_charges_e": {"Al": 3.03, "Hf": 4.86, "O": -2.36, "Zr": 5.08}}, "notes_on_the_results": {"remarks": ["1 of the 6 melts showed Bragg peaks at first, and ended amorphous only when cooled again, faster."]}, "run_times": ["r²SCAN+rVV10 relaxation, perturbation theory with a field and Allen–Feldman sums in our DFT code (101 atoms): 738 s on 16 vCPUs (AMD EPYC)."]}